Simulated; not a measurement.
{"formula": "NiO", "space_group": "Fm-3m", "property": "the electronic and static permittivities, Born charges and optical vibrations at Γ", "method": {"name": "the dielectric response, starting from the crystal as relaxed in PBE+U (U = 6.2 eV on Ni)", "program": "our DFT code", "run_in": "PBE+U", "as_run": ["Our DFT code calculated the response to a field and the vibrations at Γ by perturbation theory in PBE+U, for the relaxed crystal, in its magnetic order and averaged over that order's domains."], "by_quantity": ["birefringence: PBE+U, of the electrons alone, at long wavelengths; in size", "refractive index: PBE+U, of the electrons alone, at long wavelengths"], "in_general": "Perturbation theory gives the electronic permittivity and, except in most magnets, the Born charges. Where it can't take the ground state's functional, another stands in. Harmonic vibrations give the ions' part. Against measurements, r²SCAN's electronic permittivity was typically 5% off (HSE06's 2%), at worst 31% high or 66% low, and the top frequency 3%. Across 120 crystals, r²SCAN's static permittivity was typically 4% off below 20, and 21% above. Our DFT code gives the electrons' response and force constants. A repeat uses VASP. Our own scripts take slopes where runs give only forces or Berry phases, impose symmetry and sum rules, find the modes, and apply Gonze and Lee's formulas."}, "notes": ["Our DFT code calculated the response to a field and the vibrations at Γ by perturbation theory in PBE+U, for the relaxed crystal, in its magnetic order and averaged over that order's domains."], "structure": {"cell": {"a": 4.251}, "sites": [["Ni", "4a", 0, 0, 0], ["O", "4b", 0.5, 0.5, 0.5]], "relaxed_in": "PBE+U (U = 6.2 eV on Ni)", "starting_structure": "a measured one from the Crystallography Open Database"}, "values": {"electronic_permittivity": 5.57, "static_permittivity": 13.9, "refractive_index": 2.36, "birefringence": 0, "lowest_optical_vibration_at_Γ_in_cm⁻¹": 349, "highest_vibration_at_Γ_without_the_longitudinal_shift_in_cm⁻¹": 349, "highest_vibration_at_Γ_with_the_longitudinal_shift_in_cm⁻¹": 550}, "notes_on_the_results": {"notes": ["Electronic permittivity ε∞, with the ions held: 5.57. Well below the gap and above the vibrations, the mean gives a refractive index of 2.360.", "Born charges in e, as means over directions: Ni +2.23, O −2.23.", "Static permittivity, with the ions free and the cell held: 13.9. The ions' part comes from the vibration at 349 cm⁻¹, whose kinetic energy is 79% O and 21% Ni.", "Optical vibrations at Γ, without the longitudinal shift, in cm⁻¹: 349* (×3). Those marked * are infrared-active. With the field that a long polar wave brings, the highest frequency in any direction is 550 cm⁻¹."]}, "run_times": {"this_calculation": ["Our DFT code, PBE+U DFPT Γ-point phonons, permittivity and Born charges with their ground state (4 atoms, 256 k-points, 256-point k-mesh for the field's response in a reduced basis, spin-polarised): 92 s on 4 vCPUs (Intel Xeon)."]}}